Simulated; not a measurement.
{"film": "amorphous In–Ga–Zn oxide (In:Ga:Zn = 2:1:3)", "defect": "one added H", "method": "Plane-wave PAW DFT in VASP 6.6.1, with the potentials In_d, Ga_d_GW, Zn, O and H, at 450 eV, in a periodic amorphous cell of about 72 metal atoms, made self-consistent at the one k-point (¼, ¼, ¼). Each run begins with a rough one in PBEsol, which in a charged cell gives a BRMIX warning, as it starts from neutral atoms. Every run is a single point at a structure that r²SCAN relaxed in our DFT code, in a cell that a learned potential had quenched. A defect's structure is a minimum from a search about one site. It needn't be the lowest there, nor its charge the stable one. The cell has one defect for about 100 O, and a uniform background cancels any charge. Its O are matched to the perfect film's by the least movement, which also names any vacant site, and a distance from the defect is from the nearest of that site and its H. r²SCAN and LAK are meta-GGAs, and HSE06 is a screened hybrid. A shift is a core electron's binding energy, as XPS sees it, less its element's mean in the perfect cell. An initial-state shift has no hole, and is that of the depth of r²SCAN's 1s level, for the metals too. A shift with the hole comes from the cost in total energy of taking an electron from one atom's O 1s, In 3d, Ga 2p or Zn 2p shell and out of the cell, while the valence electrons relax, without spin, and the atoms and the other core electrons are held. That cost less the 1s level's depth is set against its mean over eight O, or two atoms of that metal, drawn at random from the perfect cell, and the difference is added to the initial-state shift. A defect's cell is aligned with the perfect one on the levels of the half of the atoms that lie furthest from the defect. The atoms described are any hydroxyl's O, the nearest metal to any H on metal and, where electrons are trapped, the nearby metal or pair of metals whose spheres gain most s electrons in r²SCAN. Beside an H, those must also match the metals that hold the electrons in our DFT code. If that leaves no O or no metal, the most changed one is added, which is that within 4 Å whose 1s level the defect moves most, up or down. In, Ga and Zn count as bonded to O within 2.65, 2.35 and 2.5 Å, and to H within 2.45, 2.2 and 2.25, and H to O within 1.3.", "film's_making": "The film is modelled by 7 cubic, periodic and stoichiometric cells of 162 atoms, with no surface and no hydrogen of their own. A learned potential cooled each from a melt, at 10 K/ps from 1,900 to 700 K, at no pressure. 3 more of this film's cells were dropped for beginning to crystallise. r²SCAN relaxed the cells to zero pressure, though a cube keeps a shear stress of about 1 GPa, and aged them: it put a vacancy (neutral, and +2) or a proton at each O, or a hydride beside each metal atom, relaxed, undid that and relaxed again, and kept any form that was over 0.04 eV lower with no O–O or metal–metal bond. A wider search can still find lower ones. A sputtered or ALD film isn't made so, and its structure may differ.", "known_errors": "An initial-state shift can have the wrong sign beside a defect: in our first 450 or so defects, r²SCAN's hole added 0.4 to 1.0 eV at a hydroxyl, and took 0.3 to 1.0 eV from a metal with trapped electrons, 0.2 ± 0.1 from a hydride's metal and 0.1 ± 0.2 from an O beside a vacancy. Beside a charged defect that was alone, with no free carriers, the shifts would be roughly 0.2 eV higher for each positive charge and lower for each negative one, which can be 100% of them, and that isn't added. The few drawn atoms leave the zero of the shifts with a hole unsure by about 0.04 eV, or 8% of a shift of 0.5 eV. In five defects' cells, a cutoff of 600 eV or four k-points moved r²SCAN's shifts by at most 0.01 eV, or 2% of their mean size. Between gases, such shifts were within about 5% of those of PySCF with all electrons, though each metal had only two or three gases. No larger cell was tried, and no second code has repeated a film.", "lab_check": "Against hydroxyls' measured O 1s shifts in eight crystalline hydroxides and oxyhydroxides, r²SCAN's were 14% (0.16 eV) off on average, mostly too small, which passes our bar of 25%. LAK's and HSE06's were 12% off. In amorphous InGaZnO₄, ZnGa₂O₄ and ZnAl₂O₄, seven separations of O 1s from a metal's line, less the same in that metal's own oxide, were 92% (0.23 eV) off in r²SCAN, which misses that bar, though the sources themselves scatter by 0.1 to 0.3 eV. The shifts of metal–metal bonds in GaSe and InSe had the right sign and were 33% too small, but are too few for a test. No shift at a vacancy or a hydride was checked.", "series": "XPS shifts: added H atoms in amorphous In–Ga–Zn oxide (In:Ga:Zn = 2:1:3)", "cell": {"name": "cell 6, site 121", "atoms_with_no_defect": "In24 Ga12 Zn36 O90", "side_Å": 12.56, "film's_density_g/cm³": 6.06}, "charge": "−1", "hydrogen_is": "H on metal", "atoms_within_4_Å_of_the_defect_or_described_below,_by_their_numbers_in_this_cell,_xyz_in_Å": "H 162: 0.00 0.00 0.00; Zn 47: -1.41 0.19 -0.78; In 23: -0.43 -0.52 1.76; O 85: 1.94 -0.53 -0.99; O 89: -0.07 1.64 1.67; O 94: -1.13 -1.75 -1.19; Zn 69: 2.27 0.44 0.73; Zn 51: 0.80 -2.12 -0.97; O 72: -2.61 -0.08 0.89; O 151: 1.64 -0.71 2.16; O 121: 0.75 2.35 -1.51; Ga 27: 0.56 2.87 0.34; O 113: -2.11 1.44 -2.01; In 12: 1.84 0.81 -2.70; O 98: -1.03 -2.61 1.95; O 157: 2.38 2.35 1.04; O 99: 1.24 -3.39 0.46; O 152: -0.04 -0.20 -3.68; Zn 44: -0.91 -1.91 -3.16; O 86: -1.18 3.63 0.34; Zn 39: -3.65 -1.40 -0.10; O 135: -0.50 -0.54 3.88", "about_this_form": ["This form came from a search for H on metal, which usually isn't the lowest at this charge: in r²SCAN a hydroxyl beside a metal–metal bond is often lower."], "atoms": [{"line": "O 1s of atom 89", "is": "the most changed O within 4 Å", "neighbours_(and_how_many_O_each_metal_has)": "Ga at 1.92 Å (5 O), In at 2.06 Å (5 O), In at 2.19 Å (5 O)", "from_the_defect_Å": 2.34, "in_the_perfect_film": "Zn at 1.94 Å (4 O), Ga at 2.01 Å (5 O), In at 2.11 Å (5 O), Zn at 2.14 Å (5 O)", "moved_from_there_Å": 1.28, "initial-state_shift_in_r²SCAN_eV": -0.89, "of_which_the_change_from_the_perfect_film_eV": -0.54, "shift_with_the_hole_eV": {"r²SCAN": -0.95, "LAK": -0.97, "HSE06": -0.96}}, {"line": "Zn 2p of atom 47", "is": "the nearest metal to an H on metal", "neighbours": "O at 1.88, 2.00 and 2.08 Å; H at 1.62 Å; nearest metal In at 2.82 Å", "from_the_defect_Å": 1.62, "in_the_perfect_film": "O at 1.89, 1.94, 2.00 and 2.16 Å; nearest metal In at 2.83 Å", "moved_from_there_Å": 0.26, "initial-state_shift_in_r²SCAN_eV": 0.78, "of_which_the_change_from_the_perfect_film_eV": 0.5, "shift_with_the_hole_eV": {"r²SCAN": 0.39, "LAK": 0.33, "HSE06": 0.38}}], "other_atoms_within_4_Å": {"columns": "the atom (and its neighbours), its distance from the defect in Å, its initial-state shift in r²SCAN, and the change in that from the perfect film, in eV", "rows": ["In 23 (5 O and 1 H, was 5 O) 1.89 -0.06 -0.23", "O 85 (InGaZn2) 2.24 0.16 0.08", "O 94 (Zn4) 2.40 -0.18 -0.25", "Zn 69 (4 O, was 5 O) 2.42 -0.18 0.40", "Zn 51 (4 O) 2.46 0.15 0.02", "O 72 (InGaZn2) 2.76 0.65 0.01", "O 151 (InZn3) 2.80 -0.72 -0.06", "O 121 (In2Ga) 2.89 -0.27 0.00", "Ga 27 (5 O) 2.95 -0.18 -0.06", "O 113 (InGaZn) 3.25 0.28 0.05", "In 12 (6 O) 3.37 0.04 0.11", "O 98 (In2GaZn, was In2GaZn2) 3.42 -0.15 -0.36", "O 157 (GaZn3) 3.50 0.16 -0.12", "O 99 (Ga2Zn) 3.64 0.29 -0.05", "O 152 (InGaZn2) 3.69 0.49 -0.05", "Zn 44 (4 O) 3.80 0.20 0.04", "O 86 (In2GaZn) 3.83 -0.64 -0.13", "Zn 39 (4 O) 3.91 0.37 0.11", "O 135 (In2Zn2) 3.95 0.03 -0.11"]}, "initial-state_shifts_in_r²SCAN_of_the_cell's_90_O": {"mean_change_from_the_perfect_film_of_the_13_within_4_Å_eV": -0.12, "greatest_eV": {"here": 0.91, "at_the_same_sites_in_the_perfect_film": 0.96}, "number_over_+0.8_eV": {"here": 1, "at_the_same_sites_in_the_perfect_film": 1}}, "rough_addition_to_the_shifts_beside_the_defect_if_it_were_alone,_with_no_background_or_free_carriers,_as_a_point_charge_in_the_film's_calculated_static_permittivity_eV": -0.18, "mean_seconds_for_one_hole_on_16_vCPUs,_with_the_last_two_starting_from_r²SCAN's_orbitals": {"the start in PBEsol": 222, "r²SCAN": 400, "LAK": 505, "HSE06": 2693}, "run_times": ["r²SCAN ground state, with core levels and field gradients, in VASP, 2 runs (162 to 163 atoms): 552 to 612 s each on 16 vCPUs (Intel Xeon).", "single points with a core hole in r²SCAN, then LAK, then HSE06, in VASP, 2 runs (163 atoms): 3,500 to 4,143 s each on 16 vCPUs (AMD EPYC).", "LAK ground state, with core levels and field gradients, in VASP (163 atoms): 628 s on 16 vCPUs (Intel Xeon).", "HSE06 ground state, with core levels and field gradients, in VASP (163 atoms): 2,223 s on 16 vCPUs (AMD EPYC)."]}